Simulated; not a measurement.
{"material": "amorphous SiO₂/largely crystalline HfO₂ with an oxide layer of 50% In and 50% Sn", "family": "dipole layers between amorphous silica and largely crystalline hafnia", "design": {"dopant": "Sn", "codopant": "In", "share": 50}, "added_cations_1e14_per_cm2": {"In": 3.63, "Sn": 3.63}, "method": "Learned potentials made this structure. NEP89 quenched the two films, and PET-MAD relaxed them, and then, with every mass set to 25 u, melted the middle of the stack at 5000 K, held it at 3200 K for 4.5 ps, cooled it to 1400 K in 9 ps and then to 100 K, and relaxed it. r²SCAN at 500 eV (PAW, Γ point, dipole correction) then relaxed it for up to 12 steps, towards 0.12 eV/Å. Atoms tagged 0 stayed where the potentials put them, and those tagged 2 moved as one body. The undoped stacks' and crystalline oxides' values were calculated beforehand in the DFT code, with the same PAW files. A threshold shift is the vacuum step of a blank, which is the same stack with a layer of HfO₂, less this stack's.", "check_against_measurements": "This method missed its check: for six elements, differences between mean shifts were 0.32 V off, where 0.25 was allowed and predicting no change gives 0.44. That supports a large change's direction, and not its size. The other quantities are unchecked. No measured shift was compared for In. No measured shift was compared for Sn.", "limits": "There is no silicon channel, gate metal or fixed charge, and the layer was put at the interface by hand. The potentials have no explicit long-range electrostatics. PET-MAD's energies favour large dipoles more than r²SCAN's do, so it probably exaggerates differences between layers. The slab's free faces can set its gap. The melt's height is fixed by an assumed volume for each oxide, which the added thickness mostly repeats.", "note": "This is one small glass. Its step scatters from glass to glass by 0.6 to 1.2 V, depending on the layer, so only the mean of many is a prediction. A state's shares are as the DFT code divides it among the atoms, and another division would give other shares.", "zero_of_the_shifts": "The blank only adds HfO₂ to HfO₂, which should shift nothing, yet its vacuum step lies 0.26 ± 0.05 V from that of the stack with no layer, for an unknown cause. So the zero of these shifts is unsure by about that much, and those from the blank were mostly more negative than the measured ones. This layer's mean shift is negative from the blank and positive from the stack with no layer, so the calculation doesn't show which way it moves a threshold.", "threshold_shift_of_all_cells_V": {"mean": -0.106, "standard_error": 0.069, "cells": 125, "mean_from_the_stack_with_no_layer": 0.149}, "r2SCAN": {"vacuum_step_hafnia_less_silica_eV": -0.981, "slab_gap_eV": 1.552, "highest_filled_state_shares": {"O": 0.96, "Si": 0.0, "Hf": 0.04, "Sn": 0.0, "In": 0.0}, "lowest_empty_state_shares": {"O": 0.55, "Si": 0.02, "Hf": 0.02, "Sn": 0.38, "In": 0.04}, "threshold_shift_V": -0.512, "largest_force_left_eV_per_angstrom": 0.712, "dopants": {"In": {"effective_coordination_number": 4.05, "oxygen_bond_angstrom": 2.108, "share_of_its_oxygens_on_Si": 0.31, "share_of_its_oxygens_on_Hf": 0.81}, "Sn": {"effective_coordination_number": 4.76, "oxygen_bond_angstrom": 2.036, "share_of_its_oxygens_on_Si": 0.13, "share_of_its_oxygens_on_Hf": 0.73}}, "Si_O_Si_bridges": 40, "oxygens_on_one_Si": 17, "O_O_bonds": 0}, "HSE06_on_that_structure": {"vacuum_step_hafnia_less_silica_eV": -1.059, "slab_gap_eV": 2.57}, "structure_from_the_learned_potentials": {"cell_angstrom": [10.5, 10.5, 29.0], "elements": "O Si Si O O Si Si O O Si O O Si O O O O O Si O O O O O O O O O Si O O Si O O O Si Si O O O Si O O O Si O O Si O O Si Si Si O Si O O O O Si O O Si Si Si O Si Si O O O O Hf Hf O Hf Hf O O O Hf Hf O O O O O O O O O O Hf O O O Hf Hf Hf O O O O O O Hf O Hf O O O O O O O O O Hf Hf Hf O O O Hf O O O Hf O O Hf Hf Hf O O Hf O O Hf O O Hf O Hf Sn O In O O O O Sn Sn O O In O In O O O O O In O Sn", "tags": "1000101111101001001100001010101011101111000010000101110001101010001001101211121122121222121222211212211122211212112222212111111212112122221111221111111111111111111111", "positions_angstrom": [[1.572, 1.682, 15.491], [2.773, 7.508, 5.965], [5.548, 6.995, 6.769], [3.584, 1.217, 7.71], [2.453, 0.384, 9.856], [3.217, 6.475, 8.475], [0.066, 4.291, 10.119], [10.44, 0.283, 9.64], [4.799, 10.05, 9.396], [6.123, 9.766, 10.291], [8.15, 2.53, 9.057], [2.497, 7.604, 7.564], [1.144, 1.413, 10.322], [8.548, 8.969, 5.807], [0.393, 4.509, 6.544], [7.575, 1.074, 13.819], [6.854, 7.806, 7.281], [10.115, 5.268, 8.906], [3.913, 0.86, 9.221], [4.989, 6.494, 12.22], [9.142, 8.653, 8.377], [6.147, 5.694, 6.007], [2.276, 0.732, 5.578], [8.913, 0.657, 7.344], [1.397, 4.846, 10.845], [10.33, 0.14, 5.2], [0.293, 2.719, 9.709], [8.212, 4.478, 7.251], [0.422, 2.724, 15.176], [4.796, 1.503, 5.428], [9.15, 4.306, 10.952], [2.027, 4.667, 6.497], [3.344, 6.955, 10.036], [8.494, 9.658, 12.611], [4.878, 2.057, 9.734], [0.05, 9.358, 8.798], [5.254, 3.616, 9.459], [3.237, 3.666, 17.728], [5.918, 8.149, 10.479], [9.183, 0.007, 17.382], [6.69, 4.342, 6.708], [7.545, 0.778, 5.084], [4.416, 7.71, 5.813], [2.776, 3.269, 6.088], [7.011, 10.175, 13.135], [5.593, 3.934, 7.85], [2.401, 5.958, 5.529], [9.656, 5.201, 7.359], [9.346, 6.672, 6.748], [8.26, 2.026, 11.534], [8.824, 0.057, 5.812], [2.781, 3.977, 11.159], [0.061, 9.644, 17.298], [0.837, 8.377, 9.824], [1.202, 10.078, 5.905], [2.55, 5.073, 7.985], [4.798, 6.534, 8.129], [5.948, 6.296, 15.046], [3.961, 4.381, 10.052], [6.364, 1.635, 5.841], [6.55, 3.953, 10.393], [6.475, 1.238, 7.423], [7.998, 3.238, 10.517], [3.366, 1.736, 6.194], [7.773, 1.135, 8.406], [0.888, 9.844, 7.495], [4.502, 7.537, 11.11], [8.456, 7.984, 7.073], [6.737, 3.186, 5.596], [3.329, 4.171, 12.628], [7.37, 10.465, 9.49], [1.851, 8.677, 5.312], [1.752, 9.213, 11.356], [4.383, 2.134, 23.49], [0.139, 8.242, 18.05], [4.268, 0.426, 19.597], [0.891, 4.044, 19.511], [2.632, 0.985, 23.915], [6.245, 6.652, 19.037], [8.608, 7.216, 19.707], [2.63, 10.051, 22.387], [6.135, 10.05, 22.386], [2.559, 10.005, 20.317], [4.382, 3.386, 21.909], [7.967, 3.225, 18.924], [6.135, 8.677, 23.856], [9.633, 8.676, 23.867], [7.894, 8.638, 21.904], [0.822, 9.49, 15.847], [2.63, 6.238, 23.916], [5.661, 4.51, 17.838], [4.383, 0.662, 22.1], [9.63, 4.796, 22.392], [7.882, 5.914, 22.096], [6.134, 0.985, 23.914], [2.644, 4.781, 20.242], [1.057, 0.841, 19.873], [4.382, 7.384, 23.487], [2.567, 5.115, 16.359], [0.874, 8.638, 21.904], [7.885, 3.388, 21.907], [6.283, 9.262, 14.202], [6.037, 4.552, 20.358], [4.166, 4.078, 15.396], [0.882, 0.665, 22.098], [2.629, 4.797, 22.394], [4.381, 5.912, 22.101], [2.598, 0.234, 16.365], [7.04, 2.36, 16.366], [6.134, 3.426, 23.862], [3.735, 6.527, 17.14], [7.885, 0.665, 22.095], [3.337, 9.219, 15.279], [1.232, 0.147, 17.967], [0.881, 3.387, 21.911], [2.628, 8.677, 23.855], [6.132, 6.236, 23.914], [7.885, 2.132, 23.489], [6.132, 4.798, 22.391], [7.757, 5.204, 19.33], [4.384, 8.637, 21.904], [0.836, 0.618, 11.842], [0.752, 6.678, 15.818], [9.413, 0.896, 12.576], [0.848, 4.953, 17.757], [3.918, 10.163, 17.86], [5.148, 2.054, 18.77], [7.884, 7.384, 23.487], [3.009, 6.288, 14.548], [9.628, 3.424, 23.865], [1.843, 7.914, 14.739], [5.681, 6.45, 17.08], [0.879, 7.385, 23.488], [6.301, 8.481, 17.245], [9.629, 6.232, 23.916], [9.633, 10.046, 22.389], [9.632, 0.981, 23.916], [0.88, 5.913, 22.1], [4.339, 3.779, 19.587], [6.019, 10.058, 20.169], [4.443, 1.176, 15.86], [8.657, 1.998, 17.683], [2.632, 3.427, 23.866], [0.882, 2.131, 23.493], [7.48, 6.249, 13.533], [9.775, 2.963, 16.378], [5.364, 9.722, 15.946], [1.006, 4.219, 15.152], [8.276, 5.633, 17.39], [3.613, 8.762, 11.729], [9.754, 4.901, 20.213], [4.576, 5.224, 13.745], [5.053, 2.864, 16.793], [6.439, 4.335, 13.358], [2.341, 2.447, 10.957], [7.044, 8.505, 19.314], [6.12, 10.415, 11.783], [7.681, 3.072, 14.461], [1.106, 8.416, 13.001], [2.739, 2.054, 19.894], [10.483, 2.315, 19.012], [8.74, 4.912, 14.675], [9.952, 2.266, 13.952], [10.391, 8.06, 20.035], [9.938, 10.123, 20.28], [9.889, 5.296, 16.292]]}, "structure_after_r2SCAN": {"cell_angstrom": [10.5, 10.5, 29.0], "elements": "O Si Si O O Si Si O O Si O O Si O O O O O Si O O O O O O O O O Si O O Si O O O Si Si O O O Si O O O Si O O Si O O Si Si Si O Si O O O O Si O O Si Si Si O Si Si O O O O Hf Hf O Hf Hf O O O Hf Hf O O O O O O O O O O Hf O O O Hf Hf Hf O O O O O O Hf O Hf O O O O O O O O O Hf Hf Hf O O O Hf O O O Hf O O Hf Hf Hf O O Hf O O Hf O O Hf O Hf Sn O In O O O O Sn Sn O O In O In O O O O O In O Sn", "tags": "1000101111101001001100001010101011101111000010000101110001101010001001101211121122121222121222211212211122211212112222212111111212112122221111221111111111111111111111", "positions_angstrom": [[0.4, 2.394, 15.815], [2.773, 7.508, 5.965], [5.548, 6.995, 6.769], [3.584, 1.217, 7.71], [2.416, 0.617, 9.986], [3.217, 6.475, 8.475], [0.036, 4.307, 10.108], [10.54, 0.13, 9.864], [4.689, 10.064, 9.374], [6.013, 9.874, 10.297], [8.194, 2.526, 9.039], [2.497, 7.604, 7.564], [1.14, 1.63, 10.541], [8.548, 8.969, 5.807], [0.393, 4.509, 6.544], [6.937, 1.564, 13.728], [6.854, 7.806, 7.281], [10.115, 5.268, 8.906], [3.855, 0.914, 9.234], [4.86, 6.996, 12.574], [9.142, 8.653, 8.377], [6.147, 5.694, 6.007], [2.276, 0.732, 5.578], [8.913, 0.657, 7.344], [1.355, 4.955, 10.77], [10.33, 0.14, 5.2], [0.354, 2.754, 9.658], [8.212, 4.478, 7.251], [-0.621, 3.496, 15.276], [4.796, 1.503, 5.428], [9.152, 4.224, 10.967], [2.027, 4.667, 6.497], [3.4, 6.904, 10.079], [8.08, 9.997, 13.095], [4.857, 2.071, 9.741], [0.05, 9.358, 8.798], [5.256, 3.615, 9.454], [2.203, 4.297, 17.806], [5.776, 8.276, 10.605], [8.062, 0.653, 16.973], [6.69, 4.342, 6.708], [7.545, 0.778, 5.084], [4.416, 7.71, 5.813], [2.776, 3.269, 6.088], [6.549, 10.567, 13.234], [5.593, 3.934, 7.85], [2.401, 5.958, 5.529], [9.656, 5.201, 7.359], [9.346, 6.672, 6.748], [8.237, 1.883, 11.463], [8.824, 0.057, 5.812], [2.743, 4.149, 11.136], [-1.137, 10.188, 17.024], [0.861, 8.314, 9.763], [1.202, 10.078, 5.905], [2.55, 5.073, 7.985], [4.798, 6.534, 8.129], [4.777, 7.123, 15.224], [3.952, 4.386, 10.028], [6.364, 1.635, 5.841], [6.551, 3.893, 10.432], [6.475, 1.238, 7.423], [8.004, 3.165, 10.517], [3.366, 1.736, 6.194], [7.773, 1.135, 8.406], [0.888, 9.844, 7.495], [4.306, 7.762, 11.163], [8.456, 7.984, 7.073], [6.737, 3.186, 5.596], [3.283, 4.574, 12.549], [7.305, 10.487, 9.503], [1.851, 8.677, 5.312], [1.375, 9.45, 11.284], [3.005, 2.581, 23.456], [-1.403, 8.742, 17.718], [2.994, 0.865, 19.622], [-0.465, 4.52, 19.56], [1.254, 1.432, 23.88], [5.054, 7.26, 19.212], [7.508, 7.629, 19.727], [1.252, 10.498, 22.353], [4.757, 10.496, 22.351], [1.209, 10.444, 20.251], [3.004, 3.834, 21.875], [6.705, 3.655, 18.856], [4.756, 9.124, 23.821], [8.255, 9.123, 23.833], [6.515, 9.086, 21.87], [-0.227, 10.095, 15.617], [1.252, 6.685, 23.882], [4.826, 5.175, 17.654], [3.004, 1.109, 22.066], [8.252, 5.243, 22.357], [6.504, 6.361, 22.062], [4.755, 1.432, 23.88], [1.283, 5.257, 20.236], [-0.254, 1.269, 19.806], [3.004, 7.831, 23.453], [1.502, 5.695, 16.477], [-0.504, 9.085, 21.87], [6.507, 3.836, 21.873], [5.679, 9.676, 14.258], [4.665, 5.021, 20.28], [3.089, 4.602, 15.502], [-0.497, 1.112, 22.064], [1.251, 5.244, 22.36], [3.003, 6.358, 22.067], [1.526, 0.8, 16.382], [5.911, 2.741, 16.32], [4.756, 3.873, 23.828], [2.575, 7.173, 17.223], [6.506, 1.112, 22.061], [2.409, 9.866, 15.199], [0.014, 0.502, 17.908], [-0.497, 3.834, 21.877], [1.25, 9.124, 23.821], [4.754, 6.683, 23.88], [6.506, 2.579, 23.455], [4.754, 5.245, 22.357], [6.422, 5.606, 19.312], [3.005, 9.084, 21.87], [0.553, 0.989, 12.003], [0.096, 7.364, 16.019], [9.157, 1.148, 12.939], [-0.333, 5.545, 17.814], [2.647, 10.646, 17.883], [3.872, 2.536, 18.814], [6.506, 7.831, 23.453], [2.109, 6.829, 14.448], [8.25, 3.871, 23.831], [1.043, 8.482, 14.687], [4.505, 7.18, 17.312], [-0.499, 7.832, 23.454], [5.232, 9.135, 17.281], [8.251, 6.68, 23.882], [8.254, 10.493, 22.355], [8.254, 1.428, 23.882], [-0.498, 6.36, 22.066], [2.937, 4.14, 19.757], [4.722, 10.507, 20.163], [3.378, 1.733, 15.946], [7.548, 2.562, 17.6], [1.254, 3.874, 23.832], [-0.497, 2.578, 23.459], [6.349, 7.038, 14.063], [8.452, 3.72, 16.143], [4.461, 10.367, 15.878], [-0.03, 4.962, 15.209], [7.149, 6.238, 17.344], [3.24, 8.876, 11.667], [8.367, 5.276, 20.186], [3.72, 5.74, 13.997], [4.046, 3.447, 16.912], [5.83, 5.018, 13.925], [2.291, 2.626, 11.229], [6.016, 9.027, 19.635], [5.895, 10.587, 11.742], [6.903, 3.439, 14.57], [0.463, 8.862, 12.89], [1.403, 2.519, 19.894], [9.304, 2.794, 18.822], [8.181, 6.69, 14.521], [9.164, 2.953, 13.89], [9.267, 8.588, 19.836], [8.579, 10.568, 20.144], [8.882, 6.502, 16.501]]}, "run_times": ["melt and quench of 2 cells with the learned potential PET-MAD, 64 runs (166 atoms): 2,500 to 6,075 s each on 4 vCPUs (AMD EPYC, Intel Xeon).", "r²SCAN relaxation, 127 runs (166 atoms): 131 to 1,155 s each on 16 vCPUs (AMD EPYC, Intel Xeon).", "HSE06 single point, 4 runs (166 atoms): 437 to 1,219 s each on 16 vCPUs (AMD EPYC, Intel Xeon)."]}